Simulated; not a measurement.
{"formula": "Ti8PdZn3", "space_group": "P4/mmm", "property": "surface energy and work function", "of": {"face": "(1 0 6)", "termination": "Ti8PdZn3, with Ti8PdZn3 at 2.29 Å beneath it as cut"}, "method": {"name": "r²SCAN on a slab", "program": "dft", "known_error": "In our r²SCAN tests, work functions were 0.2 eV too low on average and up to 0.7 (37 faces of 16 crystals), and five elements' mean surface energies within 21% of measurement; compounds' are untested."}, "notes": ["The surface stress is rough: in our test on one face of a metal, it went from 0.8 to 1.9 N/m with the mesh and the thickness.", "The cut breaks 23.7 Ti–Ti (2.79 to 3.42 Å), 14.2 Ti–Zn (2.74 to 2.75 Å), 4.7 Ti–Pd (2.74 Å), 3.6 Zn–Zn (3.04 Å) and 1.2 Pd–Pd (3.04 Å) bonds per nm², for the two new faces together.", "The slab is bare and stoichiometric. A learned potential (PET-OMat) chose its cut and starting positions, from which r²SCAN relaxed it. A reconstruction may have been missed, and no other thickness was tried."], "values": {"surface_energy_J_per_m2": 2.0, "work_function_eV": 4.34, "tensile_surface_stress_averaged_over_directions_N_per_m": 1.8, "outer_atoms_move_out_from_slab_middle_A": {"Ti": {"least": -0.18, "greatest": 0.09}, "Zn": 0.0, "Pd": -0.2}}, "structure": {"cell": {"a": 3.044, "c": 20.775}, "sites": [["Ti", "2g", 0, 0, 0.1672], ["Ti", "2g", 0, 0, 0.3308], ["Ti", "2h", 0.5, 0.5, 0.0816], ["Ti", "2h", 0.5, 0.5, 0.4177], ["Pd", "1a", 0, 0, 0], ["Zn", "1b", 0, 0, 0.5], ["Zn", "2h", 0.5, 0.5, 0.2487]], "relaxed_in": "r²SCAN", "starting_structure": "a guess, made by putting other elements into another crystal's structure, and relaxing or resizing it with learned potentials", "slab": {"atoms": 60, "thickness_A": 11.4, "surface_cell": {"a": 3.04, "b": 27.66, "gamma": 90.0}}}, "ground_state": {"method": "r²SCAN", "program": "dft", "energy_above_hull_meV_per_atom": 0, "magnetic_order": "none"}, "run_times": {"this_property": ["The learned potential PET-OMat, first guess at the structure, which DFT may not use (12 atoms): 9 s on 4 vCPUs (AMD EPYC).", "The learned potential PET-OMat, screening and relaxations of candidate slabs, 3 runs (at most 112 atoms): from 28 s (1 face) to 4.2 min (15 faces) on 16 vCPUs, summing to 5.8 min.", "r²SCAN relaxation in a fixed cell, 5 runs (cell with vacuum): from 23 s (12 atoms, 144 k-points, 4 steps) to 3.0 min (60 atoms, 24 k-points, 4 steps) on 16 vCPUs (Intel Xeon), summing to 8.6 min.", "r²SCAN single point, 2 runs (12 atoms, 324 k-points, cell with vacuum): 85 s to 1.9 min each on 4 vCPUs (Intel Xeon).", "r²SCAN single point, 6 runs: from 28 s (12 atoms, 1,296 k-points) to 3.0 min (60 atoms, 36 k-points, cell with vacuum) on 16 vCPUs (Intel Xeon), summing to 9.3 min.", "Together these used 6.5 vCPU-hours.", "These runs were for 5 cuts of its faces together."]}}